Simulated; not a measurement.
{"formula": "La2In5Ge", "space_group": "Pbam", "property": "electric field gradients and quadrupole couplings", "method": {"name": "r²SCAN", "program": "dft", "known_error": "In our tests on 74 crystals, 83 quadrupole couplings of various elements lay typically 10% from the measured ones, and within 25% four times in five, though small ones can be far off."}, "notes": ["The gradients are for atoms at rest. Vzz is the tensor's principal value of largest size. A coupling is the size of eQVzz/h, for the isotope's tabulated quadrupole moment Q (Stone, IAEA, INDC(NDS)-0833, 2021). A site's number counts its element's sites in the structure's order.", "Spin–orbit coupling is left out, which can move the gradients at and beside In. In our tests it moved some heavy elements' by next to nothing, and Bi's in Bi₂Se₃ by over half."], "caution": "Some of these results are doubtful; see the notes after them.", "values": {"sites": {"La": {"Vzz_1e21_V_per_m2": 4.11, "asymmetry": 0.12, "isotope": "139La", "quadrupole_coupling_size_MHz": 20.5, "highest_NQR_line_MHz": 4.38}, "In1": {"Vzz_1e21_V_per_m2": 10.2, "asymmetry": 0.28, "Vzz_axis": "at 45° to its shortest bond (to In)", "isotope": "115In", "quadrupole_coupling_size_MHz": 190, "highest_NQR_line_MHz": 31.5}, "In2": {"Vzz_1e21_V_per_m2": 9.55, "asymmetry": 0.39, "Vzz_axis": "along c", "isotope": "115In", "quadrupole_coupling_size_MHz": 178, "highest_NQR_line_MHz": 29.3}, "In3": {"Vzz_1e21_V_per_m2": 10.2, "asymmetry": 0.09, "Vzz_axis": "at 45° to its shortest bond (to In)", "isotope": "115In", "quadrupole_coupling_size_MHz": 190, "highest_NQR_line_MHz": 31.6}, "Ge": {"Vzz_1e21_V_per_m2": 17.7, "asymmetry": 0.25, "isotope": "73Ge", "quadrupole_coupling_size_MHz": 83.9, "highest_NQR_line_MHz": 13.9}}}, "structure": {"cell": {"a": 6.742, "b": 13.458, "c": 4.627}, "sites": [["La", "4g", 0.2188, 0.384, 0], ["In", "2b", 0, 0, 0.5], ["In", "4g", 0.2207, 0.1312, 0], ["In", "4h", 0.0309, 0.7477, 0.5], ["Ge", "2d", 0, 0.5, 0.5]], "relaxed_in": "r²SCAN", "starting_structure": "a guess, made by putting other elements into a known structure and scaling its cell"}, "ground_state": {"method": "r²SCAN", "program": "dft", "energy_above_hull_meV_per_atom": 29, "magnetic_order": "none"}, "notes_on_the_results": {"notes": ["By Löwdin's projections, In1's p orbital along the axis of Vzz holds 0.54 electrons, and the two across it 0.67 each on average; In2's p orbital along the axis of Vzz holds 0.54 electrons, and the two across it 0.67 each on average; In3's p orbital along the axis of Vzz holds 0.54 electrons, and the two across it 0.67 each on average. These counts move charge from anions to cations, so they compare only between sites with like neighbours, and to about 0.03 electron. In our tests an imbalance of under 0.2 electron followed the gradient poorly.", "At La and Ge, a coarser mesh of k-points may change the gradient by up to a quarter, or by 0.04 × 10²¹ V/m² where it is small."]}, "run_times": {"this_property": ["r²SCAN single point with electric field gradients, 2 runs (16 atoms): 28 s (216 k-points) and 40 s (448 k-points) on 16 vCPUs (Intel Xeon).", "r²SCAN single point (16 atoms, 216 k-points): 33 s on 16 vCPUs (Intel Xeon).", "Together these used 27 vCPU-minutes."]}}